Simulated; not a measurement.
{"formula": "Pd2AuO4", "space_group": "I4_1/a", "property": "Mössbauer parameters", "of": {"nucleus": "197Au"}, "method": {"name": "r²SCAN", "program": "dft", "known_error": "Those of linear gold(I) were 11 to 38% too small, and those of square-planar gold(III) up to 1.9 mm/s off, most of all where the measured one is near zero."}, "notes": ["Spin–orbit coupling is left out, which can move the gradients at and beside Au. In our tests it moved some heavy elements' by next to nothing, and Bi's in Bi₂Se₃ by over half."], "structure": {"origin_choice": 2, "cell": {"a": 5.517, "c": 11.119}, "sites": [["Pd", "8c", 0, 0, 0], ["Au", "4b", 0, 0.25, 0.625], ["O", "16f", 0.2062, 0.0408, 0.8555]], "relaxed_in": "r²SCAN", "starting_structure": "a guess, made by putting other elements into another crystal's structure, and relaxing or resizing it with learned potentials"}, "values": {"sites": {"Au": {"isomer_shift_mm_per_s": null, "quadrupole_splitting_mm_per_s": 0.3, "Vzz_1e21_V_per_m2": 2.86, "asymmetry": 0, "Vzz_axis": "along c"}}}, "ground_state": {"method": "r²SCAN", "program": "dft", "energy_above_hull_meV_per_atom": 0, "magnetic_order": "none"}, "notes_on_the_results": {"notes": ["The parameters are for atoms at rest. Velocities are for the γ ray of 77.3 keV. The splitting has the sign of eQVzz, for the ground level's tabulated quadrupole moment Q of +547 mb (Stone, IAEA, INDC(NDS)-0833, 2021).", "At Au the isomer shift comes out as +0.52 mm/s.", "By Löwdin's projections in the DFT code, Au's d orbitals hold 8.98 electrons, and dxy + dx²−y² − (dxz + dyz)/2 − dz² is −0.70, with z along the axis of Vzz. These counts move charge from anions to cations, so they compare only between sites with like neighbours, and to about 0.03 electron. A positive imbalance makes Vzz more positive, but uneven p orbitals, which aren't counted, often outweigh it.", "The isomer shift is against a source in Pt, from the density at the nucleus by a straight line that is fitted to the measured shifts of 12 sites. It misses those by nearly a fifth of their range, so the shift isn't given as a value."]}, "run_times": {"this_property": ["r²SCAN single point with electric field gradients (14 atoms, 1,024 k-points): 28 s on 4 vCPUs (Intel Xeon).", "r²SCAN single point with electric field gradients on a coarser k-mesh as a check (14 atoms, 600 k-points): 47 s on 4 vCPUs (Intel Xeon).", "r²SCAN single point (14 atoms, 600 k-points): 15 s on 16 vCPUs (AMD EPYC).", "Together these used 9.0 vCPU-minutes."]}}